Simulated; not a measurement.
{"material": "Fm-3m Pt(111) on Pm-3m FeNi₃(111)", "family": "joints between two conductors", "design": {"substrate": "FeNi3", "film": "Pt", "fit": 1}, "method": "One abrupt interface between two stoichiometric slabs in vacuum, at 0 K, with the film strained to the substrate. Indices are on the axes of each space group's standard setting. Each crystal was relaxed beforehand in r²SCAN+rVV10 in VASP. The learned potential PET-MAD ranked its faces and endings, and with D3 chose the arrangement, and but for magnetic metals and some other magnets set the film's thinning and inner displacements and each slab's far face, which DFT holds as they are. r²SCAN+rVV10 in our DFT code (PAW, 480 eV, dipole correction) relaxed up to 6 Å on each side of the interface, and the same atoms of each slab alone, for up to three pairs of endings. The values are those of the pair with the highest work of separation less the cost of its two cuts, which is the potential's less what the bare slabs gain in DFT.", "check_against_measurements": {"summary": "The works were compared with published values for 30 pairs. The 6 pairs of solid elements, whose values rest on estimated surface energies, were 0.27 J/m² off (root mean square), but the 24 of a metal on a carbide, nitride or boride, mostly measured as liquid drops and then raised by 28% (the median by which the solid metals' calculated surface energies exceed their liquids' measured surface tensions), were 1.3 J/m² too high on average, and their differences hardly beat predicting none (1.15 against 1.26 J/m²). The work functions of 41 faces, nearly all of elements, were 0.31 eV off, and 0.11 eV too low on average. Works between other compounds, and the distance, are unchecked. About a fifth of the library was added after this comparison: most of its magnets, ordered alloys and semimetals, every crystal of over 24 atoms, and those with Pr, Nd or a noble gas.", "properties": {"work of separation": {"bar": "missed, with an error in a change of 1.18 J/m², against a bar of 0.45 and 1.44 for predicting no change", "least_change_taken_as_resolved": "1.45 J/m²"}, "contact potential": {"bar": "missed, with an error in a change of 0.41 eV, against a bar of 0.30 and 0.82 for predicting no change", "least_change_taken_as_resolved": "0.45 eV"}}}, "warnings": ["Nothing tests how far the two crystals would react in time, or whether this interface could be grown. Other faces, endings or oxygen contents can give very different values."], "substrate": {"formula": "FeNi3", "space_group": "Pm-3m", "lattice_lengths_A": [3.505, 3.505, 3.505], "face": "(111)", "cells_in_the_ending": 1, "outer_planes_before_relaxing": "FeNi₃, FeNi₃ at 2.0 Å", "on_the_relaxed_bare_face": "each element's outermost atom lies at a depth of 0.0 Å for Fe and 0.0 Å for Ni", "bare_work_function_eV": 5.16}, "film": {"formula": "Pt", "space_group": "Fm-3m", "lattice_lengths_A": [3.935, 3.935, 3.935], "face": "(111)", "cells_in_the_ending": 1, "outer_planes_before_relaxing": "Pt, Pt at 2.3 Å", "note": "The lattice lengths are the unstrained crystal's, and the bare levels the strained film's.", "bare_work_function_eV": 5.76}, "fit": "3 cells of Pt(111) on 1 of FeNi₃(111), with [11-2] along [10-1], in 21.3 Å² and 42 atoms; the film is strained by +2.8% and +2.8% in the plane and −3.4% along its normal", "values": {"work_of_separation_J_per_m2": 4.62, "shortest_distance_across_A": 2.4, "contact_potential_eV": 0.6}, "standard_errors": {}, "definitions": {"work_of_separation_J_per_m2": "The energy to part the interface into two relaxed slabs, with the film still strained.", "shortest_distance_across_A": "The shortest distance between an atom of the substrate and one of the film.", "contact_potential_eV": "The film's work function less the substrate's, on the bare faces that join."}, "search": ["the learned potential PET-MAD, with D3's dispersion, relaxed 32 placings, and has a work of separation of 4.83 J/m² for this one", "FeNi₃ ends, before relaxing and in one cell of its face, in FeNi₃, FeNi₃ at 2.0 Å", "the potential has no spin, and was given Cr in place of Fe", "in the search, ferromagnetic FeNi₃ kept its bulk's structure throughout"], "other_endings": [], "bonding": "shortest distance across 2.40 Å (Pt–Ni, the film's atom first); contacts within 1.17 times their covalent radii and 0.7 Å of both atoms' shortest: Pt–Ni 23.5 per nm² at 2.40–2.61 Å, Pt–Fe 9.4 per nm² at 2.56 Å", "structure": {"cell_A": [[4.956, 0.0, 0.0], [-2.478, 4.292, 0.0], [0.0, 0.0, 38.4]], "symbols": "Fe Ni Ni Ni Fe Ni Ni Ni Fe Ni Ni Ni Fe Ni Ni Ni Fe Ni Ni Ni Fe Ni Ni Ni Pt Pt Pt Pt Pt Pt Pt Pt Pt Pt Pt Pt Pt Pt Pt Pt Pt Pt", "substrate_atoms": 24, "positions_from_the_learned_potential_A": [[2.48, 1.43, 7.54], [-1.24, 3.58, 7.54], [-0.0, 1.43, 7.54], [1.24, 3.58, 7.54], [0.0, 2.86, 9.57], [3.72, 0.72, 9.57], [2.48, 2.86, 9.57], [1.24, 0.72, 9.57], [0.0, 0.0, 11.59], [1.24, 2.15, 11.59], [2.48, -0.0, 11.59], [-1.24, 2.15, 11.59], [2.48, 1.43, 13.61], [-1.24, 3.58, 13.61], [-0.0, 1.43, 13.61], [1.24, 3.58, 13.61], [-0.0, 2.86, 15.64], [3.72, 0.72, 15.64], [2.48, 2.86, 15.64], [1.24, 0.72, 15.64], [0.0, 0.0, 17.66], [1.24, 2.15, 17.66], [2.48, -0.0, 17.66], [-1.24, 2.15, 17.66], [-0.42, 2.17, 30.86], [0.41, 0.74, 28.65], [-1.24, 3.6, 26.48], [-0.42, 2.17, 24.3], [0.4, 0.7, 22.11], [1.21, 2.15, 20.02], [2.06, 3.6, 30.86], [2.89, 2.17, 28.65], [3.71, 0.74, 26.48], [2.06, 3.6, 24.31], [2.92, 2.17, 22.1], [-1.27, 3.57, 19.78], [2.06, 0.74, 30.86], [0.41, 3.6, 28.65], [1.24, 2.17, 26.48], [2.06, 0.74, 24.3], [0.4, 3.63, 22.11], [3.73, 0.68, 19.8]], "relaxed_positions_A": [[2.48, 1.43, 7.54], [-1.24, 3.58, 7.54], [0.0, 1.43, 7.54], [1.24, 3.58, 7.54], [0.0, 2.86, 9.57], [3.72, 0.72, 9.57], [2.48, 2.86, 9.57], [1.24, 0.72, 9.57], [0.0, 0.0, 11.59], [1.24, 2.15, 11.59], [2.48, 0.0, 11.59], [-1.24, 2.15, 11.59], [2.48, 1.43, 13.62], [-1.23, 3.57, 13.6], [0.0, 1.43, 13.62], [1.24, 3.58, 13.62], [-0.01, 2.87, 15.65], [3.73, 0.71, 15.66], [2.5, 2.87, 15.62], [1.24, 0.7, 15.62], [-0.01, -0.0, 17.72], [1.24, 2.15, 17.52], [2.46, 0.02, 17.67], [-1.25, 2.15, 17.67], [-0.42, 2.17, 30.85], [0.41, 0.74, 28.64], [-1.24, 3.6, 26.47], [-0.42, 2.17, 24.29], [0.4, 0.72, 22.1], [1.22, 2.15, 19.92], [2.06, 3.6, 30.85], [2.89, 2.17, 28.64], [3.71, 0.73, 26.47], [2.06, 3.6, 24.3], [2.9, 2.18, 22.1], [-1.24, 3.56, 19.83], [2.06, 0.74, 30.85], [0.41, 3.6, 28.64], [1.23, 2.17, 26.47], [2.06, 0.74, 24.29], [0.41, 3.62, 22.1], [3.69, 0.71, 19.84]], "largest_force_eV_per_A": 0.018}, "run_times": ["structure search with the learned potential PET-MAD and D3 (42 atoms): 98 s on 16 vCPUs (AMD EPYC).", "r²SCAN+rVV10 relaxation of a slab in our DFT code, 3 runs (18 to 42 atoms): 25 to 278 s each on 16 vCPUs (AMD EPYC).", "r²SCAN+rVV10 single point of a slab in our DFT code (42 atoms): 2,427 s on 16 vCPUs (AMD EPYC).", "r²SCAN+rVV10 single point of a slab in our DFT code, 2 runs (18 to 24 atoms): 18 to 55 s each on 16 vCPUs (AMD EPYC)."]}